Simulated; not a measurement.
{"formula": "CaMg2As2", "space_group": "P-3m1", "property": "dielectric response", "method": {"name": "r²SCAN perturbation theory, at 0 K", "program": "dft", "known_error": "In our tests against measurements, in r²SCAN, electronic permittivities of main-group and closed-shell compounds were typically 4% too high (65 crystals), and static ones under 20 were 4% off (85, mostly measured at room temperature)."}, "notes": ["The indices and the reflectance, at normal incidence, hold well below the gap and above the vibrations, and the polarisability is by Clausius and Mossotti's relation. A single permittivity is a mean over directions, and the single index and the reflectance follow from the mean electronic permittivity. The principal indices are listed lowest first, and the birefringence is their spread.", "Tensors have x along a and y in the plane of a and b, and a Born tensor is that of the atom at its site's listed position, with a row for each direction of the field.", "The listed frequencies are harmonic, at Γ and transverse, with each degenerate set given once. Stability away from Γ wasn't calculated.", "The remaining notes are on the crystal's structure and ground state.", "The gap in r²SCAN is typically 20 to 30% too narrow, by our tests."], "structure": {"cell": {"a": 4.347, "c": 7.116}, "sites": [["Ca", "1a", 0, 0, 0], ["Mg", "2d", "1/3", "2/3", 0.3662], ["As", "2d", "1/3", "2/3", 0.7493]], "relaxed_in": "r²SCAN", "starting_structure": "a measured one from the Crystallography Open Database"}, "values": {"static_permittivity": 14.0, "electronic_permittivity": 7.67, "ionic_permittivity": 6.33, "refractive_index": 2.77, "principal_refractive_indices": [2.749, 2.749, 2.81], "birefringence": 0.062, "reflectance_below_the_gap": 0.22, "electronic_polarisability_Å3_per_formula_unit": 19.2, "static_permittivity_tensor": [[13.2, 0, 0], [0, 13.2, 0], [0, 0, 15.6]], "electronic_permittivity_tensor": [[7.56, 0, 0], [0, 7.56, 0], [0, 0, 7.9]], "born_charges_e": [{"site": "Ca", "mean": 2.39, "tensor": [[2.29, 0, 0], [0, 2.29, 0], [0, 0, 2.59]]}, {"site": "Mg", "mean": 1.73, "tensor": [[1.76, 0, 0], [0, 1.76, 0], [0, 0, 1.68]]}, {"site": "As", "mean": -2.93, "tensor": [[-2.91, 0, 0], [0, -2.91, 0], [0, 0, -2.98]]}], "infrared_active_frequencies_cm-1": [152, 178, 262, 282], "permittivity_that_each_adds": [1.89, 2.41, 1.87, 0.16], "other_optical_frequencies_cm-1": [114, 170, 250, 281], "highest_polar_longitudinal_frequency_cm-1": 313}, "ground_state": {"method": "r²SCAN", "program": "dft", "energy_above_hull_meV_per_atom": 0, "magnetic_order": "none"}, "notes_on_the_results": {"notes": ["Of the 6.33 that the ions add to the mean permittivity, 2.41 comes from the vibration at 178 cm⁻¹ (kinetic energy 58% Ca and 32% As), 1.89 from that at 152 cm⁻¹ (83% Ca and 12% As) and 1.87 from that at 262 cm⁻¹ (75% Mg and 25% As). The polar vibrations' mean frequency, weighted by what each adds and taken over inverse squares, is 184 cm⁻¹.", "The lowest optical vibration's kinetic energy is 86% As and 14% Mg, and the highest one's 70% Mg and 25% Ca.", "The structure's symmetry forbids piezoelectricity."]}, "run_times": {"this_property": ["r²SCAN DFPT Γ-point phonons, permittivity and Born charges with their ground state (5 atoms, 144 k-points, 600-point k-mesh for the field's response in a reduced basis): 60 s on 16 vCPUs (AMD EPYC)."]}}